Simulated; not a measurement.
{"formula": "NaLi3Ge2", "space_group": "Pnma", "property": "orbital make-up of the electronic states", "method": {"name": "r²SCAN, with Löwdin's projections of the states", "program": "our DFT code", "known_error": "In our tests on 61 crystals, our DFT code and VASP agreed within 0.05 eV on a centre and 1 point on a share nine times in ten, but another choice of orbitals often changes a share by 10 to 60% of itself, and typically moves a centre by 0.1 eV, or by 0.3 for an early metal's d and 0.7 for a metal's p."}, "notes": ["Our DFT code projects the states on free atoms' orbitals, made orthogonal by Löwdin's method, and our own script averages over energy, so counts and shares are approximate.", "A shell's centre is the mean energy of the middle 80% of its filled states, over all its element's atoms, and its marks are the means around their 10% and 90% points. Its count includes its share of the bonds, so a formally empty shell has one too.", "Energies are from the Fermi level, and states are counted down to −17 eV. A shell may have gaps between its marks, so its centre is a mean and needn't be a level. Weight in a distant band can pull a mark far out, and the centre too.", "Densities of states are of both spins, and are converged to about 5%, except beside narrow peaks and in dips. Those at the Fermi level are averaged over about 0.1 eV, so beside a steep edge they take in its tail.", "The rest of the states lies in shells that aren't named, such as most elements' outer s, or in no orbital, as between the atoms. Most metals' empty p shells aren't projected on, so their neighbours' counts and shares take in part of that weight."], "values": {"filled_shells": {"Ge 4s": {"electrons_per_atom": 1.5, "centre_eV": -8.26, "lower_mark_eV": -10.1, "upper_mark_eV": -5.1}, "Ge 4p": {"electrons_per_atom": 3.6, "centre_eV": -2.18, "lower_mark_eV": -4.7, "upper_mark_eV": -0.8}}, "states_at_the_fermi_level_per_eV_per_atom": 0.17, "mean_states_per_eV_per_atom_in_ranges_from_the_fermi_level": {"−1.5 to 0 eV": 0.26, "−0.3 to 0 eV": 0.16, "0 to 0.3 eV": 0.19, "0 to 1.5 eV": 0.2}, "shares_at_the_fermi_level_percent": {"Ge 4p": 81, "Ge 4s": 3, "the rest": 17}, "states_at_the_fermi_level_per_eV_per_atom_of_its_element": {"Ge 4s": 0.013, "Ge 4p": 0.41}}, "structure": {"cell": {"a": 12.657, "b": 4.435, "c": 7.746}, "sites": [["Na", "4c", 0.0047, 0.25, 0.173], ["Li", "4c", 0.0644, 0.25, 0.5741], ["Li", "4c", 0.252, 0.25, 0.2276], ["Li", "4c", 0.2813, 0.25, 0.5631], ["Ge", "4c", 0.1652, 0.25, 0.8823], ["Ge", "4c", 0.3529, 0.25, 0.904]], "relaxed_in": "r²SCAN", "starting_structure": "a calculated one from the Materials Cloud three-dimensional crystals database, as copied in the data set Massive Atomic Diversity"}, "ground_state": {"method": "r²SCAN", "program": "our DFT code", "energy_above_hull_meV_per_atom": 0, "magnetic_order": "none"}, "notes_on_the_results": {"notes": ["Within 1.5 eV of the Fermi level the density of states, per eV and atom and averaged over about 0.1 eV, is highest (0.46) at −1.20 eV. It stays above half of that from −2.78 to −0.83 eV, which reaches beyond those 1.5 eV. Within 1.5 eV of the Fermi level it is lowest (0.14) at −0.65 eV."]}, "run_times": {"this_property": ["Our DFT code, r²SCAN single point with density of states (24 atoms, 120 k-points, 810-point k-mesh for the density of states): 59 s on 16 vCPUs (AMD EPYC)."]}}